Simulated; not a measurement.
{"formula": "Na2TlInS4", "space_group": "P2/m", "property": "band gap", "method": {"name": "HSE06, without phonons or spin–orbit coupling, but for the values that name the coupling", "program": "dft", "known_error": "In our tests on 150 semiconductors to which it gave 1 to 4 eV, HSE06 missed the measured gap by 0.3 eV on average, and was up to about 1 eV too narrow in ionic ones."}, "notes": ["HSE06's band edges were sought on its k-mesh, at points where the ground state's bands lie at or near their edges, and where its own levels pointed to a narrower gap. So a place that symmetry doesn't fix is usually taken from those bands, and is only rough.", "The change that spin–orbit coupling makes to the gap is from HSE06 made self-consistent with it.", "Coordinates of k are in the reciprocal axes of the conventional cell."], "values": {"band_gap_eV": 1.52, "gap_type": "indirect", "valence_top_at": "near k = (0.32, 0, 0.21)", "conduction_bottom_at": "zone-boundary point k = (0.5, 0.5, −0.5)", "least_direct_gap_eV": 1.64, "least_direct_gap_at": "zone-boundary point k = (0.5, 0.5, −0.5)", "band_gap_with_spin_orbit_eV": 1.53, "least_direct_gap_with_spin_orbit_eV": 1.65}, "structure": {"cell": {"a": 6.715, "b": 3.869, "c": 7.025, "beta": 108.6}, "sites": [["Na", "1a", 0, 0, 0], ["Na", "1e", 0.5, 0.5, 0], ["Tl", "1f", 0, 0.5, 0.5], ["In", "1g", 0.5, 0, 0.5], ["S", "2m", 0.2487, 0, 0.7246], ["S", "2n", 0.2662, 0.5, 0.2771]], "relaxed_in": "r²SCAN", "starting_structure": "a calculated one from the Alexandria database"}, "ground_state": {"method": "r²SCAN", "program": "dft", "energy_above_hull_meV_per_atom": 6, "band_gap_eV": 1.03, "band_gap_with_spin_orbit_eV": 1.04, "magnetic_order": "none"}, "run_times": {"this_property": ["HSE06 single point with band energies, 2 runs (8 atoms): 4 s (30 k-points, bands at 2 k-points) and 10 s (96 k-points, bands at 5 k-points) on 16 vCPUs (AMD EPYC).", "HSE06+SOC single point with band energies (8 atoms, 30 k-points, bands at 2 k-points): 36 s on 16 vCPUs (Intel Xeon).", "Together these used 13 vCPU-minutes."]}}